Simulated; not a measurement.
{"material": "amorphous SiO₂/largely crystalline HfO₂ with an oxide layer of 50% Ba and 50% Sc", "family": "dipole layers between amorphous silica and largely crystalline hafnia", "design": {"dopant": "Sc", "codopant": "Ba", "share": 50}, "added_cations_1e14_per_cm2": {"Ba": 3.63, "Sc": 3.63}, "method": "Learned potentials made this structure. NEP89 quenched the two films, and PET-MAD relaxed them, and then, with every mass set to 25 u, melted the middle of the stack at 5000 K, held it at 3200 K for 4.5 ps, cooled it to 1400 K in 9 ps and then to 100 K, and relaxed it. r²SCAN at 500 eV (PAW, Γ point, dipole correction) then relaxed it for up to 12 steps, towards 0.12 eV/Å. Atoms tagged 0 stayed where the potentials put them, and those tagged 2 moved as one body. The undoped stacks' and crystalline oxides' values were calculated beforehand in the DFT code, with the same PAW files. A threshold shift is the vacuum step of a blank, which is the same stack with a layer of HfO₂, less this stack's.", "check_against_measurements": "This method missed its check: for six elements, differences between mean shifts were 0.32 V off, where 0.25 was allowed and predicting no change gives 0.44. That supports a large change's direction, and not its size. The other quantities are unchecked. No measured shift was compared for Ba. Measured with Sc alone, in other stacks: −0.05 V for a whole film of its oxide, with fixed charge taken out (Adachi et al., ECS Transactions 11(4), 157, 2007).", "limits": "There is no silicon channel, gate metal or fixed charge, and the layer was put at the interface by hand. The potentials have no explicit long-range electrostatics. PET-MAD's energies favour large dipoles more than r²SCAN's do, so it probably exaggerates differences between layers. The slab's free faces can set its gap. The melt's height is fixed by an assumed volume for each oxide, which the added thickness mostly repeats.", "note": "This is one small glass. Its step scatters from glass to glass by 0.6 to 1.2 V, depending on the layer, so only the mean of many is a prediction. A state's shares are as the DFT code divides it among the atoms, and another division would give other shares.", "zero_of_the_shifts": "The blank only adds HfO₂ to HfO₂, which should shift nothing, yet its vacuum step lies 0.26 ± 0.05 V from that of the stack with no layer, for an unknown cause. So the zero of these shifts is unsure by about that much, and those from the blank were mostly more negative than the measured ones.", "threshold_shift_of_all_cells_V": {"mean": -0.88, "standard_error": 0.081, "cells": 128, "mean_from_the_stack_with_no_layer": -0.615}, "r2SCAN": {"vacuum_step_hafnia_less_silica_eV": 0.42, "slab_gap_eV": 3.57, "highest_filled_state_shares": {"Si": 0.0, "O": 0.95, "Hf": 0.05, "Ba": 0.0, "Sc": 0.0}, "lowest_empty_state_shares": {"Si": 0.26, "O": 0.64, "Hf": 0.05, "Ba": 0.02, "Sc": 0.03}, "threshold_shift_V": -2.199, "largest_force_left_eV_per_angstrom": 0.819, "dopants": {"Ba": {"effective_coordination_number": 6.74, "oxygen_bond_angstrom": 2.763, "share_of_its_oxygens_on_Si": 0.4, "share_of_its_oxygens_on_Hf": 0.72}, "Sc": {"effective_coordination_number": 5.04, "oxygen_bond_angstrom": 2.075, "share_of_its_oxygens_on_Si": 0.4, "share_of_its_oxygens_on_Hf": 0.67}}, "Si_O_Si_bridges": 43, "oxygens_on_one_Si": 10, "O_O_bonds": 0}, "structure_from_the_learned_potentials": {"cell_angstrom": [10.5, 10.5, 29.0], "elements": "Si O O Si O O O O O O O O O O Si O O O O Si O Si O Si O O O Si O O Si O Si Si O O O O O Si O O Si Si Si Si Si O O O O O O Si Si O O O Si Si Si Si O O O O O O Si Si O O O O O Hf O O Hf Hf O O O Hf Hf O Hf O Hf O O Hf O O O O O O O O O O Hf Hf O Hf O Hf Hf Hf O O Hf O O O O O O O O Hf O O O O O O Hf O O Hf O Hf Hf O Hf O Hf Hf Hf O O O O O O Ba O Ba Sc Ba O Sc Sc O O O Sc O Ba O", "tags": "011000001100101101111111010100100110011011101011111001101100001100000110122221121212221222111222221221211121111121112211121121211222111122212122111111111111111111", "positions_angstrom": [[5.218, 5.362, 7.863], [10.325, 3.652, 12.282], [8.166, 3.645, 9.141], [4.324, 3.213, 5.974], [1.137, 1.319, 5.79], [6.629, 0.207, 5.992], [0.399, 10.289, 7.944], [4.559, 6.758, 7.304], [2.698, 5.013, 9.316], [2.754, 2.928, 12.993], [2.836, 3.386, 5.332], [2.194, 7.564, 6.52], [1.206, 8.198, 9.379], [7.838, 1.337, 8.11], [1.716, 3.742, 9.071], [8.667, 6.056, 9.822], [4.456, 1.588, 6.103], [9.622, 9.274, 10.165], [4.346, 9.43, 15.072], [9.179, 9.366, 14.475], [5.234, 5.561, 9.466], [4.487, 9.717, 9.3], [4.046, 1.465, 11.388], [5.669, 1.373, 11.614], [0.028, 6.51, 5.371], [9.716, 9.605, 12.9], [10.154, 7.907, 7.525], [2.38, 8.456, 10.455], [5.563, 3.87, 5.098], [4.366, 4.037, 7.396], [10.017, 2.085, 11.953], [4.326, 9.26, 6.151], [7.028, 4.199, 5.8], [9.26, 4.814, 8.952], [1.388, 8.771, 11.768], [3.38, 8.829, 8.516], [7.637, 2.713, 6.008], [5.684, 8.851, 9.926], [5.974, 2.26, 12.929], [1.472, 2.885, 6.068], [7.557, 8.044, 11.415], [9.892, 7.158, 11.776], [6.119, 8.787, 11.499], [0.607, 7.782, 6.202], [3.857, 5.562, 10.357], [0.201, 0.11, 6.323], [10.241, 8.752, 11.634], [3.201, 7.058, 10.73], [1.052, 1.306, 11.955], [7.733, 10.056, 14.764], [3.372, 9.786, 10.553], [1.792, 2.91, 7.66], [9.182, 0.542, 6.011], [8.383, 6.625, 11.317], [7.953, 2.098, 9.554], [9.522, 5.233, 7.421], [6.527, 1.879, 10.326], [2.169, 2.7, 10.193], [10.381, 8.952, 8.757], [7.81, 1.194, 6.508], [5.103, 0.162, 6.544], [3.623, 8.076, 7.09], [0.225, 4.283, 9.427], [9.202, 1.726, 10.561], [5.194, 0.178, 8.152], [0.514, 9.245, 5.487], [6.644, 5.122, 7.095], [0.252, 3.848, 5.595], [9.777, 5.136, 5.834], [2.522, 2.107, 11.632], [4.077, 4.741, 11.697], [8.309, 4.967, 5.112], [4.825, 1.456, 18.934], [5.441, 8.446, 22.077], [5.442, 5.727, 21.893], [1.944, 6.982, 23.475], [1.943, 5.728, 21.893], [0.947, 1.703, 16.139], [8.985, 5.396, 19.725], [5.439, 1.726, 23.466], [3.56, 9.708, 20.184], [3.689, 0.433, 23.831], [7.206, 9.68, 20.262], [7.19, 9.564, 22.363], [0.191, 4.319, 22.381], [1.938, 3.201, 22.084], [1.9, 8.547, 19.546], [7.188, 2.874, 23.9], [8.938, 1.726, 23.469], [8.941, 3.205, 22.088], [6.022, 3.968, 17.698], [4.29, 7.573, 14.269], [9.074, 1.776, 13.267], [7.19, 8.128, 23.897], [1.934, 0.478, 21.88], [8.945, 5.733, 21.899], [8.938, 0.479, 21.88], [1.943, 8.448, 22.077], [8.142, 7.155, 19.193], [0.188, 2.873, 23.902], [5.439, 0.476, 21.879], [6.012, 0.992, 16.204], [3.691, 4.316, 22.373], [2.932, 2.045, 19.634], [0.203, 4.404, 20.263], [4.96, 2.534, 16.889], [3.692, 8.13, 23.896], [1.842, 3.439, 16.307], [7.714, 4.046, 16.6], [4.57, 3.741, 13.677], [1.692, 4.952, 17.63], [6.119, 3.384, 15.153], [5.442, 6.98, 23.476], [3.109, 6.967, 19.494], [3.306, 4.0, 20.133], [7.744, 5.675, 12.415], [7.188, 0.432, 23.836], [3.694, 5.685, 23.848], [0.46, 6.989, 19.316], [9.031, 4.792, 17.818], [8.423, 5.097, 15.066], [3.692, 9.565, 22.359], [7.344, 4.543, 20.266], [9.148, 9.968, 18.002], [7.192, 5.685, 23.853], [0.224, 9.439, 20.282], [8.942, 8.451, 22.085], [8.608, 2.511, 15.763], [0.388, 0.252, 17.442], [5.441, 3.2, 22.082], [0.199, 5.686, 23.856], [1.938, 1.726, 23.468], [0.748, 4.468, 14.96], [5.394, 10.189, 19.562], [8.906, 8.901, 19.609], [6.096, 7.429, 15.35], [0.193, 9.567, 22.361], [0.186, 0.432, 23.836], [8.944, 6.983, 23.481], [1.834, 5.402, 19.57], [7.19, 4.319, 22.378], [1.282, 1.259, 18.952], [3.689, 2.874, 23.897], [0.196, 8.129, 23.895], [1.605, 9.196, 17.69], [2.318, 7.588, 14.348], [6.168, 10.357, 11.955], [2.05, 10.291, 14.174], [10.371, 9.791, 15.486], [0.37, 6.928, 16.39], [7.498, 6.584, 14.209], [1.58, 5.634, 12.723], [5.595, 9.08, 18.005], [9.623, 3.602, 14.233], [6.015, 9.418, 16.079], [3.107, 2.708, 17.783], [9.007, 7.758, 14.596], [4.311, 5.547, 14.257], [7.239, 1.576, 14.584], [5.188, 7.973, 12.521], [5.562, 6.148, 19.264], [3.604, 3.056, 15.384]]}, "structure_after_r2SCAN": {"cell_angstrom": [10.5, 10.5, 29.0], "elements": "Si O O Si O O O O O O O O O O Si O O O O Si O Si O Si O O O Si O O Si O Si Si O O O O O Si O O Si Si Si Si Si O O O O O O Si Si O O O Si Si Si Si O O O O O O Si Si O O O O O Hf O O Hf Hf O O O Hf Hf O Hf O Hf O O Hf O O O O O O O O O O Hf Hf O Hf O Hf Hf Hf O O Hf O O O O O O O O Hf O O O O O O Hf O O Hf O Hf Hf O Hf O Hf Hf Hf O O O O O O Ba O Ba Sc Ba O Sc Sc O O O Sc O Ba O", "tags": "011000001100101101111111010100100110011011101011111001101100001100000110122221121212221222111222221221211121111121112211121121211222111122212122111111111111111111", "positions_angstrom": [[5.218, 5.362, 7.863], [10.342, 3.775, 12.081], [8.175, 3.671, 9.12], [4.324, 3.213, 5.974], [1.137, 1.319, 5.79], [6.629, 0.207, 5.992], [0.399, 10.289, 7.944], [4.559, 6.758, 7.304], [2.7, 5.068, 9.265], [2.825, 2.994, 12.985], [2.836, 3.386, 5.332], [2.194, 7.564, 6.52], [1.211, 8.229, 9.382], [7.838, 1.337, 8.11], [1.748, 3.763, 9.057], [8.741, 6.046, 9.875], [4.456, 1.588, 6.103], [9.577, 9.257, 10.136], [4.291, 9.644, 14.934], [9.04, 9.45, 14.367], [5.239, 5.58, 9.459], [4.515, 9.697, 9.292], [4.064, 1.472, 11.366], [5.687, 1.407, 11.58], [0.028, 6.51, 5.371], [9.646, 9.725, 12.812], [10.154, 7.907, 7.525], [2.382, 8.51, 10.456], [5.563, 3.87, 5.098], [4.366, 4.037, 7.396], [10.031, 2.197, 11.879], [4.326, 9.26, 6.151], [7.028, 4.199, 5.8], [9.293, 4.816, 8.958], [1.377, 8.879, 11.744], [3.38, 8.829, 8.516], [7.637, 2.713, 6.008], [5.726, 8.822, 9.894], [5.953, 2.316, 12.884], [1.472, 2.885, 6.068], [7.488, 7.873, 11.532], [9.943, 7.226, 11.8], [6.143, 8.808, 11.48], [0.607, 7.782, 6.202], [3.843, 5.62, 10.32], [0.201, 0.11, 6.323], [10.228, 8.825, 11.617], [3.194, 7.106, 10.71], [1.062, 1.414, 11.941], [7.653, 10.237, 14.685], [3.411, 9.806, 10.535], [1.792, 2.91, 7.66], [9.182, 0.542, 6.011], [8.493, 6.568, 11.392], [7.97, 2.122, 9.537], [9.522, 5.233, 7.421], [6.542, 1.956, 10.307], [2.253, 2.745, 10.172], [10.381, 8.952, 8.757], [7.81, 1.194, 6.508], [5.103, 0.162, 6.544], [3.623, 8.076, 7.09], [0.256, 4.282, 9.389], [9.251, 1.737, 10.484], [5.194, 0.178, 8.152], [0.514, 9.245, 5.487], [6.644, 5.122, 7.095], [0.252, 3.848, 5.595], [9.777, 5.136, 5.834], [2.562, 2.17, 11.634], [4.041, 4.806, 11.661], [8.309, 4.967, 5.112], [4.743, 1.717, 18.801], [5.355, 8.625, 21.892], [5.356, 5.906, 21.708], [1.858, 7.16, 23.289], [1.857, 5.907, 21.708], [0.974, 1.744, 15.932], [8.937, 5.618, 19.577], [5.353, 1.905, 23.281], [3.422, 9.97, 19.985], [3.603, 0.612, 23.646], [7.09, 9.872, 20.096], [7.104, 9.743, 22.178], [0.105, 4.498, 22.195], [1.852, 3.38, 21.899], [1.813, 8.676, 19.366], [7.101, 3.052, 23.715], [8.852, 1.905, 23.283], [8.854, 3.383, 21.902], [5.938, 4.203, 17.568], [4.299, 7.749, 14.292], [8.991, 2.004, 13.13], [7.104, 8.307, 23.711], [1.848, 0.656, 21.694], [8.859, 5.911, 21.714], [8.851, 0.658, 21.694], [1.857, 8.627, 21.891], [8.129, 7.387, 18.974], [0.102, 3.052, 23.717], [5.353, 0.654, 21.693], [5.952, 1.24, 16.169], [3.604, 4.495, 22.188], [2.759, 2.16, 19.475], [0.133, 4.584, 20.094], [4.854, 2.772, 16.835], [3.606, 8.308, 23.71], [1.711, 3.581, 16.105], [7.698, 4.18, 16.559], [4.688, 3.898, 13.612], [1.587, 5.058, 17.43], [6.15, 3.506, 15.043], [5.355, 7.159, 23.29], [3.041, 7.114, 19.314], [3.184, 4.108, 19.922], [8.024, 5.525, 12.502], [7.101, 0.61, 23.65], [3.608, 5.864, 23.662], [0.409, 7.119, 19.114], [9.066, 4.947, 17.7], [8.23, 5.385, 15.122], [3.606, 9.743, 22.174], [7.281, 4.763, 20.064], [8.992, 10.24, 17.845], [7.106, 5.864, 23.668], [0.14, 9.586, 20.09], [8.856, 8.63, 21.9], [8.626, 2.76, 15.584], [0.291, 0.406, 17.292], [5.355, 3.379, 21.896], [0.113, 5.864, 23.671], [1.851, 1.905, 23.282], [0.509, 4.591, 14.772], [5.282, 10.455, 19.446], [8.796, 9.157, 19.443], [6.05, 7.724, 15.448], [0.106, 9.745, 22.176], [0.1, 0.61, 23.651], [8.858, 7.162, 23.296], [1.768, 5.533, 19.368], [7.104, 4.497, 22.193], [1.07, 1.473, 18.805], [3.602, 3.053, 23.711], [0.11, 8.308, 23.71], [1.527, 9.373, 17.534], [2.368, 7.468, 14.375], [6.266, 10.398, 11.846], [1.943, 10.368, 14.176], [10.239, 9.798, 15.393], [0.035, 6.959, 16.311], [7.166, 6.662, 14.152], [1.589, 5.669, 12.668], [5.446, 9.297, 17.923], [9.316, 3.993, 13.888], [5.937, 9.687, 16.038], [2.938, 2.736, 17.572], [8.736, 7.863, 14.384], [5.092, 5.808, 13.963], [7.241, 1.747, 14.539], [5.121, 8.146, 12.504], [5.527, 6.435, 19.083], [3.576, 3.625, 15.325]]}, "run_times": ["melt and quench of 2 cells with the learned potential PET-MAD, 64 runs (162 atoms): 1,989 to 7,762 s each on 4 vCPUs (AMD EPYC, Intel Xeon).", "r²SCAN relaxation, 128 runs (162 atoms): 109 to 644 s each on 16 vCPUs (AMD EPYC, Intel Xeon).", "HSE06 single point, 4 runs (162 atoms): 524 to 730 s each on 16 vCPUs (AMD EPYC)."]}